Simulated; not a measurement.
{"formula": "Cu2SiTe3", "space_group": "Cc", "property": "point defect", "of": {"defect": "Mg on Cu's site", "site": ["Cu", "4a", 0, 0.0851, 0]}, "method": {"name": "r²SCAN+rVV10 supercell at one k-point, searched from several starting structures in PBEsol, corrected for its size, and set against HSE06's band edges", "program": "VASP 6.6.1, with our DFT code for the band edges and the permittivity, and pydefect 0.10.1 for the correction"}, "notes": ["Charges from +1 to −1 were calculated, in a supercell of 48 atoms whose images lie 11.0 Å apart. There, at one mean-value k-point, away from Γ, VASP relaxed ten defect structures with PBEsol, and then, with r²SCAN+rVV10, the best at each charge that the defect held. A relaxation stops, often at its first step in the second functional, once it is predicted to gain under 4 meV more in the first or 8 meV in the second, and that gain is counted. One that runs out of steps may have up to 50 meV left. The size correction (after Kumagai and Oba) uses a static permittivity of 11.8 to 14.0 by axis, from our DFT code's perturbation theory with r²SCAN. That functional gives this crystal a direct gap of only 0.52 eV, so the permittivity is a rough one, from a coarse k-mesh that avoids the points of high symmetry. Of two sites it is on the one that is lowest at a charge of +1, by 0.04 eV in PBEsol. Its other charges were started only there, and on another site its levels may differ.", "Only the nearest neighbours are listed, so longer bonds may be left out.", "The remaining notes are on the crystal's structure and ground state.", "The ground state's two gaps alone don't show whether spin–orbit coupling has inverted the bands.", "r²SCAN+rVV10 puts Cu's and Ag's filled d levels too high, so such a compound's gap is typically 0.6 to 1.1 eV too narrow, and can close.", "With spin–orbit coupling a gap in r²SCAN+rVV10 is usually too narrow, unless the bands are inverted, so it needn't be nearer the real one than the gap without."], "caution": "Some of these results are doubtful; see the notes after them.", "values": {"host_band_gap_eV": 0.87, "stable_charges": [1, 0], "transition_levels": [{"charges": "+1/0", "above_valence_band_eV": 0.84, "below_conduction_band_eV": 0.03, "kind": "shallow donor"}], "formation_energy_with_fermi_level_at_valence_band_top_eV": {"+1": 0.63, "0": 1.47}, "formation_energy_with_fermi_level_in_mid_gap_eV": 1.06, "growth_for_these_energies": {"favours_the_defect": "most", "chemical_potentials_from_elements_at_0_K_eV": {"Mg": -1.91, "Cu": -0.1}, "in_equilibrium_with": ["the phases into which the crystal would decompose, in its place", "solid Cu₄Si from our own calculations", "solid Si₂Te₃ from our own calculations", "solid Cu₃SiTe₄ from Alexandria", "solid MgTe from the Materials Project"]}}, "structure": {"cell": {"a": 7.191, "b": 12.532, "c": 7.208, "beta": 108.97}, "sites": [["Cu", "4a", 0, 0.0851, 0], ["Cu", "4a", 0.0127, 0.2534, 0.5045], ["Si", "4a", 0.0219, 0.415, 0.0201], ["Te", "4a", 0.3799, 0.084, 0.1345], ["Te", "4a", 0.3858, 0.2481, 0.6329], ["Te", "4a", 0.391, 0.4151, 0.1265]], "relaxed_in": "r²SCAN+rVV10", "starting_structure": "a calculated one from the Materials Project"}, "ground_state": {"method": "r²SCAN+rVV10", "program": "our DFT code", "energy_above_hull_meV_per_atom": 21, "magnetic_order": "none"}, "notes_on_the_results": {"notes": ["Aligned by the mean electrostatic potential, HSE06's valence-band top lies 0.38 eV below r²SCAN+rVV10's, and its conduction-band bottom 0.09 eV above r²SCAN+rVV10's, whose gap is 0.41 eV with the supercell's settings. These values leave out spin–orbit coupling, which narrows the ground state's gap by 0.15 eV. Unless it is said below, a deep level stays put while those edges move, so its depth changes by that edge's shift.", "The level (+1/0) is shallow: no deeper state of its electron was found by a search that began in PBEsol, and a hydrogen-like model with a calculated band mass of 0.31 free-electron masses binds it by roughly 0.026 eV.", "At a charge of +1, it has 4 Te at 2.70 to 2.79 Å, where Cu had 4 Te at 2.54 to 2.59 Å.", "These energies put the crystal 21 meV per atom above its competing phases of other formulas, which is within the functional's error, so it is taken as level with them, which narrows the chemical potentials' range or fixes them.", "With the Fermi level at the valence-band top, the formation energy is 2.51 eV at a charge of −1. By these runs that charge is never stable, and in a larger cell the defect may not keep it.", "The remaining notes are on the crystal's structure and ground state.", "Only estimates put some other structures of this formula higher, so one may still be lower. They rest on stored DFT results in our DFT code's r²SCAN, shifted by a fit to the scale of our DFT code's r²SCAN+rVV10. Only the shift depends on structures that a learned potential relaxed."], "on_the_method": {"known_error": "Twenty donors' levels were 0.15 eV from measured ones on average, but the seven deeper than 0.1 eV were 0.4 off and the worst 1.4; formation energies were 0.5 eV off for Schottky and Frenkel pairs, nearly all in halides, and a like calculation of neutral oxygen vacancies was 0.8 eV off."}}, "run_times": {"this_property": ["Our DFT code, r²SCAN single point (12 atoms, 36 k-points): 15 s on 4 vCPUs (Intel Xeon 6975P-C).", "Our DFT code, r²SCAN single point (12 atoms, 135 k-points): 18 s on 16 vCPUs (AMD EPYC).", "Our DFT code, r²SCAN single point with band energies (12 atoms, 80 k-points, bands at 146 k-points): 3 s on one H100 GPU.", "Our DFT code, r²SCAN single point with band energies (12 atoms, 80 k-points, bands at 37 k-points): 42 s on 4 vCPUs (Intel Xeon Platinum 8488C).", "Our DFT code, r²SCAN single point with band energies (12 atoms, 80 k-points, bands at 15 k-points): 9 s on 16 vCPUs (AMD EPYC).", "Our DFT code, HSE06 single point with band energies (12 atoms, 60 k-points, bands at 4 k-points): 4.3 min on 16 vCPUs (AMD EPYC).", "Our DFT code, HSE06 single point (12 atoms, 60 k-points): 3.3 min on 16 vCPUs (AMD EPYC).", "Our DFT code, r²SCAN single point with band energies (12 atoms, 4×4×4 k-mesh, bands at 4 k-points): 17 s on 4 vCPUs (Intel Xeon 6975P-C).", "Our DFT code, r²SCAN DFPT permittivity and Born charges with their ground state (12 atoms, 3×3×3 k-mesh): 14 min on 4 vCPUs (Intel Xeon 6975P-C).", "Our DFT code, r²SCAN DFPT Γ-point phonons with their ground state (12 atoms, 3×3×3 k-mesh): 40 min on 16 vCPUs (Intel Xeon).", "pydefect, finite-size charge corrections, 13 runs: 2 to 3 s each on 4 vCPUs (AMD EPYC), summing to 30 s.", "Its runs, timed or not, include those on the perfect crystal, and any on an element, but not those behind its hull of competing phases."]}}